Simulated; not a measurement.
{"formula": "Sr2MnRhO6", "space_group": "I4/m", "property": "orbital make-up of the electronic states", "method": {"name": "r²SCAN+U (U = 1.7 eV on Mn), with Löwdin's projections of the states", "program": "our DFT code", "known_error": "In our tests on eleven compounds of Cr to Ni, VASP's U, which acts on other orbitals than our DFT code's, gave the d states 1 to 9 points more of the valence edge, in one made the lowest empty state another band's, and moved the d states' centre up by up to 0.4 eV and the anion's p down by up to 0.6 in the five where those were compared, while another choice of orbitals often changes a share by 10 to 60% of itself."}, "notes": ["Our DFT code projects the states on free atoms' orbitals, made orthogonal by Löwdin's method, and our own script averages over energy, so counts and shares are approximate.", "A shell's centre is the mean energy of the middle 80% of its filled states, over all its element's atoms, and its marks are the means around their 10% and 90% points. Its count includes its share of the bonds, so a formally empty shell has one too.", "What a shell has below the lowest energy that is counted, as in the 2s bands of N, O and F, is left out, so its count can be short.", "Energies are from the Fermi level, and states are counted down to −12 eV. A shell may have gaps between its marks, so its centre is a mean and needn't be a level. Weight in a distant band can pull a mark far out, and the centre too.", "The U lowers the filled states of the shell that it acts on and raises the empty ones, so these figures depend on its size.", "Densities of states are of both spins, and are converged to about 5%, except beside narrow peaks and in dips. Those at the Fermi level are averaged over about 0.1 eV, so beside a steep edge they take in its tail.", "The rest of the states lies in shells that aren't named, such as most elements' outer s, or in no orbital, as between the atoms. Most metals' empty p shells aren't projected on, so their neighbours' counts and shares take in part of that weight.", "The empty d shell of Sr is projected on for the shares, and not for the counts.", "The d shell of Sr is wide enough to take in part of the neighbours' states, so its weight at the Fermi level can be too high.", "The remaining notes are on the crystal's structure and ground state.", "r²SCAN+U can choose the wrong magnetic order, or give one to a crystal that really has none."], "caution": "The crystal's structure or ground state is in some doubt; see the notes after the results.", "structure": {"cell": {"a": 5.432, "c": 7.859}, "sites": [["Sr", "4d", 0, 0.5, 0.25], ["Mn", "2a", 0, 0, 0], ["Rh", "2b", 0, 0, 0.5], ["O", "4e", 0, 0, 0.2455], ["O", "8h", 0.2057, 0.283, 0]], "relaxed_in": "r²SCAN+U (U = 1.7 eV on Mn)", "starting_structure": "a calculated one from the Alexandria database"}, "values": {"filled_shells": {"Mn 3d": {"electrons_per_atom": 4.8, "centre_eV": -4.62, "lower_mark_eV": -6.4, "upper_mark_eV": -1.6}, "Rh 4d": {"electrons_per_atom": 6.9, "centre_eV": -3.67, "lower_mark_eV": -6.4, "upper_mark_eV": -0.4}, "O 2p": {"electrons_per_atom": 5.0, "centre_eV": -3.26, "lower_mark_eV": -6.1, "upper_mark_eV": -1.1}}, "states_at_the_fermi_level_per_eV_per_atom": 0.38, "mean_states_per_eV_per_atom_in_ranges_from_the_fermi_level": {"−1.5 to 0 eV": 0.47, "−0.3 to 0 eV": 0.39, "0 to 0.3 eV": 0.37, "0 to 1.5 eV": 0.19}, "shares_at_the_fermi_level_percent": {"Rh 4d": 45, "O 2p": 44, "Mn 3d": 6, "Sr 4d": 2, "the rest": 3}, "states_at_the_fermi_level_per_eV_per_atom_of_its_element": {"Sr 4d": 0.043, "Mn 3d": 0.22, "Rh 4d": 1.71, "O 2p": 0.28}}, "ground_state": {"method": "r²SCAN+U", "program": "our DFT code", "energy_above_hull_meV_per_atom": 48, "magnetic_order": "ferromagnetic"}, "notes_on_the_results": {"notes": ["Within 1.5 eV of the Fermi level the density of states, per eV and atom and averaged over about 0.1 eV, is highest (1.01) at the lower end of that range. Within 1.5 eV of the Fermi level it is lowest (0.10) at +0.65 eV.", "The remaining notes are on the crystal's structure and ground state.", "The electrons with a U may settle in several states, and this is the lowest that a search found in this cell.", "The crystal comes out as a metal with its U, which suits insulators: a U favours moments, and an order of charges or orbitals that would open a gap can be missed.", "The ground state leaves out spin–orbit coupling, which is strong on Rh, and can change or remove the moments, and with them the order and any gap."]}, "run_times": {"this_property": ["Our DFT code, r²SCAN+U single point with density of states, 2 runs (10 atoms, 9×9×9 k-mesh, 17×17×17 k-mesh for the density of states, spin-polarised): 64 to 67 s each on 16 vCPUs (AMD EPYC).", "Of these, the runs added for the analysis of the shells (methods run: r²SCAN+U) used 17 vCPU-minutes.", "Of these, the runs added for the analysis of the Fermi level (methods run: r²SCAN+U) used 18 vCPU-minutes.", "A calculation may also rest on runs that weren't added for it."]}}